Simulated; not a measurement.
{"formula": "CaPt2SnSi", "space_group": "P4/nmm", "property": "Mössbauer parameters", "of": {"nucleus": "119Sn"}, "method": {"name": "r²SCAN", "program": "dft", "known_error": "In our tests its isomer shifts missed 27 measured ones by 0.12 mm/s on average, and its splittings were typically a quarter off, and too large for tin(II)."}, "notes": ["The parameters are for atoms at rest. Velocities are for the γ ray of 23.87 keV. The splitting has the sign of eQVzz, for the excited level's tabulated quadrupole moment Q of −132 mb (Stone, IAEA, INDC(NDS)-0833, 2021).", "The isomer shift is against CaSnO₃ or SnO₂, from the density at the nucleus by a straight line that is fitted to the measured shifts of 27 sites. How well it ranks similar crystals hasn't been tested.", "Spin–orbit coupling is left out, which can move the gradients at and beside Pt and Sn. In our tests it moved some heavy elements' by next to nothing, and Bi's in Bi₂Se₃ by over half."], "values": {"sites": {"Sn": {"isomer_shift_mm_per_s": 1.7, "quadrupole_splitting_mm_per_s": 0.94, "Vzz_1e21_V_per_m2": -11.3, "asymmetry": 0, "Vzz_axis": "along c"}}}, "structure": {"origin_choice": 2, "cell": {"a": 4.329, "c": 10.432}, "sites": [["Ca", "2c", 0.25, 0.25, 0.2336], ["Pt", "2a", 0.75, 0.25, 0], ["Pt", "2c", 0.25, 0.25, 0.6626], ["Sn", "2b", 0.75, 0.25, 0.5], ["Si", "2c", 0.25, 0.25, 0.8862]], "relaxed_in": "r²SCAN", "starting_structure": "a calculated one from the Open Quantum Materials Database"}, "ground_state": {"method": "r²SCAN", "program": "dft", "energy_above_hull_meV_per_atom": 0, "magnetic_order": "none"}, "notes_on_the_results": {"notes": ["By Löwdin's projections, Sn's valence shell holds 1.38 s and 2.82 p electrons, of which the p orbital along the axis of Vzz holds 1.09 electrons, and the two across it 0.86 each on average. These counts move charge from anions to cations, so they compare only between sites with like neighbours, and to about 0.03 electron. In our tests such counts followed large changes of a gradient, but not always those of about 10%. In a few test crystals an s electron was worth about +3.6 mm/s of shift, and a p electron −0.4."]}, "run_times": {"this_property": ["r²SCAN single point with electric field gradients (10 atoms, 2,000 k-points): 12 s on 16 vCPUs (AMD EPYC).", "r²SCAN single point with electric field gradients (10 atoms, 968 k-points): 23 s on 4 vCPUs (AMD EPYC).", "r²SCAN single point (10 atoms, 432 k-points): 22 s on 4 vCPUs (AMD EPYC).", "Together these used 6.2 vCPU-minutes."]}}